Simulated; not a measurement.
{"formula": "Th(SO4)(TeO3)", "space_group": "P2_1/c", "property": "relaxed structure and formation energy", "method": {"name": "r²SCAN", "program": "our DFT code", "known_error": "On oxides and halides in our tests, it missed measured formation enthalpies by 0.07 eV per atom and volumes by 1% on average. Its competing phases and elements may have used any of our builds. Put on one zero, their energies agreed within 0.13 meV per atom in nine of ten, but about one magnetic run in fifty ended in another state."}, "notes": ["A learned potential took the relaxation's first steps, and DFT finished it. No distortion of lower symmetry was looked for, except any that an order of spins or orbitals brings, so the crystal may be unstable against one.", "The values with spin–orbit coupling rest on a further run, with no atom moved. All the others leave it out. In our tests on ThN and ThTe, the coupling raised the formation energy by 0.01 eV per atom in our DFT code, but by 0.06 and 0.03 in VASP.", "The hull is built from a list of measured and predicted phases of these elements, in the same method. Most of those were relaxed by a learned potential and then loosely by DFT, which in a few left the potential's cell as it was.", "In our tests the cohesive energies of Th to Cm missed by up to 1 eV per atom.", "A label such as O1 counts that element's sites, in the structure's order.", "The formation energy is relative to fcc Th, trigonal Te, orthorhombic S₈ and O₂ molecules.", "Thorium has no stable isotope, so this crystal is radioactive.", "The gap in r²SCAN is typically 20 to 30% too narrow, by our tests."], "values": {"formation_energy_eV_per_atom": -2.228, "energy_above_hull_meV_per_atom": 0, "cohesive_energy_eV_per_atom": 5.33, "band_gap_eV": 4.79, "gap_is_direct": false, "least_direct_gap_eV": 4.84, "density_g_per_cm3": 5.72, "volume_Å3_per_atom": 14.63, "magnetic_order": "none", "formation_energy_with_spin_orbit_eV_per_atom": -2.223, "band_gap_with_spin_orbit_eV": 4.71, "least_direct_gap_with_spin_orbit_eV": 4.77, "dimensions_of_bonding": 3, "is_polar": false, "nearest_neighbours_Å": {"S–O": 1.47, "Te–O": 1.85, "Th–O": 2.29}, "neighbours": {"Th": "9 O at 2.29 to 2.58 Å", "Te": "3 O (1 at 1.85, 1 at 1.88 and 1 at 1.90 Å) [TeO₃ trigonal pyramid]", "S": "4 O (2 at 1.47, 1 at 1.48 and 1 at 1.49 Å)", "O1, O2, O4 and O5": "1 S at 1.47 to 1.49 Å and 1 Th at 2.45 to 2.58 Å", "O3 and O7": "1 Te at 1.88 to 1.90 Å and 2 Th at 2.37 to 2.58 Å", "O6": "1 Te at 1.85 Å and 1 Th at 2.29 Å"}, "lowest_mixture_of_other_formulas": [{"formula": "Th(SO4)2", "space_group": "P2_1/c", "share_of_atoms": 0.55, "formation_energy_eV_per_atom": -2.253, "structure_is_by_analogy": true}, {"formula": "Th(TeO3)2", "space_group": "P2_1/c", "share_of_atoms": 0.45, "formation_energy_eV_per_atom": -2.135, "structure_is_from": "the Materials Project"}], "energy_above_that_mixture_meV_per_atom": -29}, "measured": ["The calculation began from the structure of COD 4345205 (doi:10.1021/acs.inorgchem.6b03030).", "Measured: volume 14.48 Å³/atom (293 K, diffraction).", "Measured: volume 13.85 Å³/atom (100 K, diffraction)."], "structure": {"cell": {"a": 7.058, "b": 9.672, "c": 8.831, "beta": 103.86}, "sites": [["Th", "4e", 0.2072, 0.0345, 0.3727], ["Te", "4e", 0.3463, 0.0937, 0.7811], ["S", "4e", 0.1123, 0.6849, 0.5176], ["O", "4e", 0.0445, 0.6006, 0.3768], ["O", "4e", 0.0534, 0.2329, 0.9202], ["O", "4e", 0.1089, 0.0531, 0.6348], ["O", "4e", 0.2303, 0.699, 0.9835], ["O", "4e", 0.2432, 0.5995, 0.6402], ["O", "4e", 0.3472, 0.2149, 0.2711], ["O", "4e", 0.4643, 0.0611, 0.6146]], "relaxed_in": "r²SCAN", "before_relaxation": {"source": "a measured one from the Crystallography Open Database", "space_group": "P2_1/c", "cell": {"a": 7.032, "b": 9.631, "c": 8.805, "beta": 103.72}, "sites": [["Th", "4e", 0.2082, 0.0346, 0.3732], ["Te", "4e", 0.3466, 0.0946, 0.7816], ["S", "4e", 0.1068, 0.6824, 0.5121], ["O", "4e", 0.0429, 0.6014, 0.3741], ["O", "4e", 0.055, 0.2343, 0.9176], ["O", "4e", 0.1083, 0.0538, 0.6362], ["O", "4e", 0.2338, 0.6969, 0.9872], ["O", "4e", 0.2409, 0.5969, 0.6406], ["O", "4e", 0.3507, 0.2154, 0.2723], ["O", "4e", 0.462, 0.0595, 0.6149]]}}, "notes_on_the_results": {"notes": ["Through its 9 O, Th shares edges with 2 Th and 1 Te, and corners with 3 Te and 4 S. Through its 3 O, Te shares an edge with 1 Th, and corners with 3 Th. Through its 4 O, S shares corners with 4 Th.", "Another structure of this formula, a measured one (COD 4334439) in space group P2_1/c too but with its atoms arranged differently, lies 8 meV per atom above the crystal.", "The relaxed crystal is itself among the listed phases, one from OQMD.", "No moments survive from a start with parallel spins.", "The band gap is indirect, from Γ to the zone-boundary point k = (0.5, 0, 0). The least direct gap lies at Γ. Here k is in the reciprocal axes of the conventional cell."]}, "run_times": {"relaxation_and_ground_state": ["The learned potential PET-MAD, first guess at the structure, which DFT may not use (40 atoms): 24 s on 4 vCPUs (AMD EPYC).", "Our DFT code, r²SCAN single point, 2 runs (40 atoms): 14 s (20 k-points, spin-polarised) and 19 s (72 k-points) on 16 vCPUs.", "Our DFT code, r²SCAN single point (40 atoms, 12 k-points): 16 s on 4 vCPUs (AMD EPYC).", "Our DFT code, r²SCAN relaxation (40 atoms, 20 k-points, 8 steps): 21 s on 16 vCPUs (AMD EPYC).", "Our DFT code, r²SCAN single point with band energies, 3 runs (40 atoms, 20 k-points): from 14 s (bands at 20 k-points) to 32 s (bands at 69 k-points) on 16 vCPUs, summing to 60 s.", "Our DFT code, r²SCAN+SOC single point with band energies (40 atoms, 12 k-points, bands at 13 k-points): 36 s on 16 vCPUs (AMD EPYC).", "Together these used 43 vCPU-minutes."]}}